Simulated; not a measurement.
{"formula": "BaAm2Si2S8", "space_group": "Cc", "property": "relaxed structure and formation energy", "method": {"name": "r²SCAN", "program": "dft", "known_error": "On compounds of Pa to Cm in our tests, with or without rVV10, it missed over 50 measured formation enthalpies by 0.07 to 0.08 eV per atom and 147 volumes by 2.2% on average."}, "notes": ["DFT took every step of the relaxation. No distortion of lower symmetry was looked for, except any that an order of spins or orbitals brings, so the crystal may be unstable against one.", "The values with spin–orbit coupling rest on a further run, with no atom moved and the spins started along c. All the others leave it out. With Pa to Cm we haven't tested the coupling's effect on the formation energy against measurement, and it can differ much between functionals and between programs.", "The hull is built from a list of measured and predicted phases of these elements, in the same method. Most of those were relaxed by a learned potential and then loosely by DFT, which in a few left the potential's cell as it was.", "In our tests the cohesive energies of Th to Cm missed by up to 1 eV per atom.", "The density takes Am's mass number as 243.", "A label such as Am1 counts that element's sites, in the structure's order.", "Our list of phases has no other structure of this formula, so none was compared.", "Nearly all the compounds of Am from which the hull is built are copies of like elements' compounds, so a missing competing phase is likelier than usual.", "A partly filled 5f shell has several states in r²SCAN, and a calculation can end in one that is up to 0.1 eV per atom above the lowest, with another gap and another ranking of the magnetic orders. In our tests against measurement, r²SCAN bound trivalent americium too weakly, by about 0.8 eV for each Am atom, and tetravalent by 0.4. So it can make americium divalent where it really isn't.", "The moments on americium are the spins alone, without the orbital moment. In trivalent americium, the usual kind, the orbital moment cancels the spin, so americium may really have no moment.", "Americium has no stable isotope, so this crystal is radioactive.", "r²SCAN can choose the wrong magnetic order, or give one to a crystal that really has none."], "structure": {"cell": {"a": 15.538, "b": 9.305, "c": 10.174, "beta": 118.55}, "sites": [["Ba", "4a", 0, 0.0753, 0], ["Am", "4a", 0.1714, 0.449, 0.4805], ["Am", "4a", 0.3257, 0.1011, 0.9847], ["Si", "4a", 0.0867, 0.2701, 0.7171], ["Si", "4a", 0.2605, 0.2388, 0.2615], ["S", "4a", 0.0049, 0.4004, 0.7872], ["S", "4a", 0.0087, 0.2735, 0.4789], ["S", "4a", 0.1097, 0.0662, 0.8185], ["S", "4a", 0.1219, 0.3361, 0.182], ["S", "4a", 0.2328, 0.3486, 0.7939], ["S", "4a", 0.2617, 0.025, 0.1915], ["S", "4a", 0.326, 0.2381, 0.4988], ["S", "4a", 0.3313, 0.3624, 0.1621]], "relaxed_in": "r²SCAN", "before_relaxation": {"source": "a guess, made by putting other elements into another crystal's structure, with its cell estimated from like compounds, by learned potentials and a fit to DFT's volumes", "space_group": "Cc", "cell": {"a": 15.681, "b": 9.165, "c": 10.299, "beta": 119.37}, "sites": [["Ba", "4a", 0, 0.0762, 0], ["Am", "4a", 0.1712, 0.442, 0.4907], ["Am", "4a", 0.3262, 0.0975, 0.9971], ["Si", "4a", 0.0877, 0.2689, 0.7274], ["Si", "4a", 0.2569, 0.2372, 0.2668], ["S", "4a", 0.0061, 0.4002, 0.7949], ["S", "4a", 0.0083, 0.2764, 0.4912], ["S", "4a", 0.1085, 0.0613, 0.8229], ["S", "4a", 0.1192, 0.3328, 0.1922], ["S", "4a", 0.2323, 0.3481, 0.8014], ["S", "4a", 0.2634, 0.0209, 0.2025], ["S", "4a", 0.3252, 0.2386, 0.5027], ["S", "4a", 0.326, 0.3614, 0.1685]]}}, "values": {"formation_energy_eV_per_atom": -1.546, "energy_above_hull_meV_per_atom": 16, "cohesive_energy_eV_per_atom": 4.59, "band_gap_eV": 0.2, "gap_is_direct": false, "least_direct_gap_eV": 0.21, "density_g_per_cm3": 4.81, "volume_Å3_per_atom": 24.85, "magnetic_order": "ferromagnetic", "kind_of_order_is_decided_in_this_method": true, "net_moment_μB_per_formula_unit": 12.0, "formation_energy_with_spin_orbit_eV_per_atom": -1.561, "band_gap_with_spin_orbit_eV": 0.17, "dimensions_of_bonding": 3, "is_polar": true, "nearest_neighbours_Å": {"Si–S": 2.11, "Am–S": 2.77, "Ba–S": 3.05}, "neighbours": {"Ba": "8 S at 3.05 to 3.74 Å and 2 Si at 3.75 and 3.77 Å [2 more S at 4.20 to 4.21 Å]", "Am1 and Am2": "8 S at 2.77 to 3.21 Å", "Si1 and Si2": "4 S at 2.11 to 2.15 Å [SiS₄ tetrahedron, angles 103 to 117°]", "S1 and S6": "1 Si at 2.11 to 2.12 Å, 2 Am at 2.77 to 3.00 Å and 1 Ba at 3.60 to 3.74 Å", "S2, S4, S7 and S8": "1 Si at 2.11 to 2.15 Å, 2 Am at 2.88 to 3.21 Å and 1 Ba at 3.09 to 3.26 Å", "S3": "1 Si at 2.11 Å, 1 Am at 2.97 Å and 2 Ba at 3.05 and 3.14 Å", "S5": "1 Si at 2.15 Å and 3 Am (1 at 2.91, 1 at 3.01 and 1 at 3.13 Å)"}, "shortest_distances_of_other_pairs_Å": {"Am–Si": 3.52}, "lowest_mixture_of_other_formulas": [{"formula": "BaSi2S5", "space_group": "Fd-3m", "share_of_atoms": 0.615, "formation_energy_eV_per_atom": -1.283, "structure_is_by_analogy": true}, {"formula": "Am3S4", "space_group": "I-43d", "share_of_atoms": 0.253, "formation_energy_eV_per_atom": -2.149, "structure_is_by_analogy": true}, {"formula": "Am10S19", "space_group": "P4_2/n", "share_of_atoms": 0.131, "formation_energy_eV_per_atom": -1.735, "structure_is_by_analogy": true}], "energy_above_that_mixture_meV_per_atom": 16}, "notes_on_the_results": {"notes": ["Through its 8 S, Ba shares edges with 4 Am and 4 Si, and corners with 2 Ba and 6 Am. Through its 8 S, Am1 shares edges with 1 Ba, 3 Am and 4 Si, and corners with 4 Ba and 4 Am. Through its 8 S, Am2 shares edges with 3 Ba, 1 Am and 4 Si, and corners with 2 Ba and 6 Am. Through its 4 S, each Si shares edges with 2 Ba and 4 Am.", "The formation energy is relative to bcc Ba, distorted double hcp Am (antiferromagnetic in r²SCAN, unlike the real metal), diamond Si and orthorhombic S₈.", "The relaxed crystal is itself among the listed phases, one built by analogy with a form of BaLa₂Si₂S₈.", "The band gap is indirect, from a point near k = (0.28, 0.28, −0.54) to the zone-boundary point k = (0.5, 0.5, 0). Both edges of the gap belong to the majority spin. The least direct gap within one spin lies at the zone-boundary point k = (0.5, 0.5, 0). r²SCAN puts the filled 5f levels of americium too high and the empty ones too low, so the real gap may be much wider than r²SCAN's. Here k is in the reciprocal axes of the conventional cell.", "Spin–orbit coupling changes the gap by at most a third, and on average narrows the direct gaps by under a third of the least one, so the bands are taken not to be inverted by it."]}, "run_times": {"relaxation_and_ground_state": ["r²SCAN single point, 19 runs (spin-polarised): from 33 s (26 atoms, 36 k-points, light settings) to 1.7 h (104 atoms, 16 k-points) on 16 vCPUs, summing to 2.6 h.", "r²SCAN relaxation (26 atoms, 36 k-points, spin-polarised, 8 steps): 9.6 min on 16 vCPUs (Intel Xeon).", "r²SCAN single point with band energies, 4 runs (26 atoms, spin-polarised): from 3.3 min (24 k-points, bands at 14 k-points) to 9.2 min (4×4×4 k-mesh, bands at 76 k-points) on 16 vCPUs (Intel Xeon), summing to 28 min.", "r²SCAN+SOC single point with band energies, 2 runs (26 atoms, 24 k-points): 13 min (bands at 14 k-points) and 50 min (with a search for the band edges over many further k-points) on 16 vCPUs.", "Together these used 68 vCPU-hours."]}}